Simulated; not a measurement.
{"formula": "ZrRhPtGa", "space_group": "I-4m2", "property": "optical response and colour of a metal", "method": {"name": "r²SCAN", "program": "dft", "known_error": "In our tests on 21 metals, its reflectance near 633 nm missed the measured one by 4 percentage points in the median, but by 19 to 28 in copper, TiN and AuAl₂, and in an earlier test by 38 in VN."}, "notes": ["The spectrum is that of independent particles, without local fields or spin–orbit coupling. The free electrons' damping isn't calculated, but taken as 0.1 eV. The transitions between bands are smeared by 0.1 eV, and their lifetimes, which would smooth peaks and dips, are left out.", "A reflectance is a flat surface's at normal incidence, and the colour is that of its mirror reflection in daylight. They and ε are means over polarisations. The film is free-standing and has that mean ε, and the sunlight is AM1.5G. The sphere is far smaller than the wavelength, and a value for a range is a mean over photon energy. The dip is the lowest clear local minimum from 390 to 750 nm, and its place is only rough.", "The lowest plasmon is taken as the first energy at which ε₁ rises through zero with an ε₂ under 2, or under 5 if that zero is sharp. The strongest peak of energy loss can lie far higher. Over 8 eV ε₁ often grazes zero, so the plasmon can be many eV wide, and another zero could have counted. Its energy hasn't been tested against measurement."], "structure": {"cell": {"a": 4.094, "c": 7.607}, "sites": [["Zr", "2a", 0, 0, 0], ["Rh", "2c", 0, 0.5, 0.25], ["Pt", "2d", 0, 0.5, 0.75], ["Ga", "2b", 0, 0, 0.5]], "relaxed_in": "r²SCAN", "starting_structure": "a calculated one from the Alexandria database"}, "values": {"unscreened_plasma_energy_of_free_electrons_eV": 2.49, "least_unscreened_plasma_energy_over_polarisations_eV": 1.9, "polarisation_of_plasmon_and_onset": "along c", "lowest_plasmon_eV": 14.39, "interband_onset_eV": null, "reflectance_percent": {"450 nm": 52, "550 nm": 57, "633 nm": 55, "650 nm": 54}, "permittivity_at_633_nm": {"ε1": 12, "ε2": 27}, "dip_in_reflectance": {"wavelength_nm": 420, "reflectance_percent": 50}, "interband_ε2": {"0.5 eV": 52, "0.75 eV": 32, "1 eV": 24, "1.25 eV": 25, "1.5 eV": 23, "2 eV": 27, "3 eV": 21, "5 eV": 14}, "colour_CIELAB": {"L*": 80, "a*": -3, "b*": 4, "C*": 5}, "sunlight_absorbed_by_an_opaque_piece_percent": 46, "daylight_through_a_10_nm_film_percent": 16, "width_of_hyperbolic_range_eV": 0.0, "absorption_of_a_small_sphere_in_water_um2_per_um3": {"400 to 700 nm": 9.7, "700 to 1350 nm": 3.6}, "mean_interband_ε2_from_800_to_2500_nm": 29}, "ground_state": {"method": "r²SCAN", "program": "dft", "energy_above_hull_meV_per_atom": 61, "magnetic_order": "none"}, "notes_on_the_results": {"notes": ["The free electrons' plasma energy is 2.49 eV (1.9 across c and 3.4 along c). The plasmon is given for light polarised along c, where the crystal conducts best. That polarisation's ε₁ first rises through zero at 0.84 eV, but with an ε₂ of 30 that is too damped to count as a plasmon. The lowest zero that is sharp, or has little loss, is the plasmon at 14.39 eV.", "For light polarised along c, the ε₂ of the transitions between bands is already over 1 at 0.3 eV, the lowest energy that is looked at, so no onset is given. A clear window, in which it stays under 1 just above the plasmon, is looked for only where the plasmon lies under 5 eV.", "At 633 nm, by axis, ε is 19 + 21i across c and −0.61 + 40i along c. Depending on the polarisation, it reflects 50% across c and 64% along c, a contrast of 14 points.", "The absorption of a small sphere of it in water has no strong, clear peak between 0.5 and 5 eV, but rises to 37 μm² per μm³ by 5 eV. The sphere's plasmon needs ε₁ near −3.5 and a small ε₂.", "From 1.96 eV to 2.63 eV, ε₁ is negative for one polarisation and positive for another, and that is the widest of several such stretches. But to count as hyperbolic it has to be larger in size than ε₂ in both, and no such range is 0.05 eV wide. Within that stretch it comes nearest at 2.38 eV, where ε is 11 + 29i across c and −7.4 + 21i along c."]}, "run_times": {"this_property": ["r²SCAN single point with independent-particle optics (4 atoms, 972 k-points, 486-point k-mesh for the optics, 66 bands, k·p interpolation between the k-points): 37 s on 4 vCPUs (AMD EPYC)."]}}